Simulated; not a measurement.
{"formula": "CaAg2F6", "space_group": "P-1", "property": "a calculation that gave no result", "of": {"calculation": "the phonons' Boltzmann equation", "settings": {"functional": "r2SCAN", "temperature": 300, "grain": 100}}, "method": {"name": "the phonons' Boltzmann equation, for the crystal as relaxed in r²SCAN+rVV10", "program": "dft"}, "notes": ["The remaining notes are on the crystal's structure and ground state.", "Without a U, the gap in r²SCAN+rVV10 of a compound with moments on an open d shell can be several times too narrow.", "r²SCAN+rVV10 can choose the wrong magnetic order, or give one to a crystal that really has none."], "caution": "Some of these results are doubtful; see the notes after them.", "structure": {"cell": {"a": 3.898, "b": 5.44, "c": 6.246, "alpha": 104.49, "beta": 105.08, "gamma": 97.99}, "sites": [["Ag", "2i", 0.3498, 0.3371, 0.6663], ["Ca", "1a", 0, 0, 0], ["F", "2i", 0.1331, 0.8842, 0.3388], ["F", "2i", 0.1836, 0.3846, 0.3232], ["F", "2i", 0.4692, 0.7573, 0.016]], "relaxed_in": "r²SCAN+rVV10", "starting_structure": "a calculated one from the Alexandria database"}, "ground_state": {"method": "r²SCAN+rVV10", "program": "dft", "energy_above_hull_meV_per_atom": 58, "magnetic_order": "antiferromagnetic", "kind_of_order_is_decided_in_this_method": false}, "notes_on_the_results": {"notes": ["Those differ slightly, which adds to the error of any difference between the runs, and can by itself fail a check.", "The conductivity isn't settled, since in 1 of the first 2 pairs of displaced supercells the electrons settled with other magnetic moments than the crystal's at rest.", "The remaining notes are on the crystal's structure and ground state.", "The crystal's relaxation began in space group C2/m with 9 atoms in the primitive cell, and didn't keep that symmetry.", "The magnetic order is undecided, since a start with parallel spins from this structure ends lower.", "Against the structure on which the magnetic orders were first compared, the lowest one's relaxation strains the crystal by up to 14.2% and shifts atoms by up to 0.66 Å.", "Relaxed from the crystal's structure, a start with parallel spins ends as low or lower, so the magnetic order is in doubt."]}, "run_times": {"this_calculation": ["Drawing of randomly displaced supercells: 2 s on 4 vCPUs (AMD EPYC).", "r²SCAN+rVV10 single point (90 atoms, 2×2×2 k-mesh, spin-polarised): 4.2 min on 16 vCPUs (AMD EPYC).", "r²SCAN+rVV10 single point, 3 runs (2×2×2 k-mesh, spin-polarised): from 17 s (54 atoms) to 40 s (90 atoms) on 16 vCPUs (AMD EPYC), summing to 82 s.", "Together these used 90 vCPU-minutes."]}}